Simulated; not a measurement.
{"formula": "La4Ni5Cu2", "space_group": "P2/m", "property": "plasma frequency and Fermi velocity", "method": {"name": "r²SCAN", "program": "The DFT code and BoltzTraP2 26.3.1", "known_error": "In our tests on 28 metals, its plasma frequencies missed the measured ones by 13% in the median and were mostly too high, most of all in the magnets Fe and FeSn, at 1.7 and 2.6 times the measured."}, "notes": ["BoltzTraP2 interpolated the bands from 1938 irreducible k-points. The sums over the Fermi surface are at 300 K, without spin–orbit coupling. The plasma frequency is Drude's, unscreened. All electrons are taken to have one mean free path λ, which isn't calculated. Correlations that make electrons heavier are left out."], "values": {"plasma_frequency_eV": 2.72, "rms_fermi_velocity_1e5_m_per_s": 3.49, "resistivity_times_mean_free_path_1e-16_ohm_m2": 25.1, "lowest_plasma_frequency_eV": 2.38, "highest_plasma_frequency_eV": 2.91, "resistivity_times_mean_free_path_along_best_axis_1e-16_ohm_m2": 20.2, "resistivity_times_mean_free_path_along_worst_axis_1e-16_ohm_m2": 29.9}, "structure": {"cell": {"a": 6.806, "b": 4.003, "c": 7.967, "beta": 90.17}, "sites": [["La", "2m", 0.2237, 0, 0.608], ["La", "2m", 0.2642, 0, 0.1032], ["Ni", "1b", 0, 0.5, 0], ["Ni", "2n", 0.0543, 0.5, 0.3033], ["Ni", "2n", 0.297, 0.5, 0.834], ["Cu", "2n", 0.4183, 0.5, 0.3555]], "relaxed_in": "r²SCAN", "starting_structure": "a calculated one from the Alexandria database"}, "ground_state": {"method": "r²SCAN", "program": "dft", "energy_above_hull_meV_per_atom": 39, "magnetic_order": "none"}, "notes_on_the_results": {"notes": ["The plasma frequency is 2.91 eV at 6° from [10−1], 2.85 along b and 2.38 at 15° from [101], with a root mean square of 2.72. On their own k-mesh, these sums have 0.46 states per eV and atom at the Fermi level.", "The resistivity times λ is 20.2 × 10⁻¹⁶ Ω m² at 9° from [10−1], 27.2 along b and 29.9 at 18° from [101], with a harmonic mean of 25.1."]}, "run_times": {"this_property": ["r²SCAN single point with band energies, 9 runs (11 atoms, 210 k-points): from 18 s (bands at 95 k-points) to 43 s (bands at 646 k-points) on 16 vCPUs (AMD EPYC), summing to 4.2 min.", "BoltzTraP2, band interpolation and Boltzmann transport, 4 runs (11 atoms, 7 bands): from 3 s (95 irreducible k-points) to 26 s (1,938 irreducible k-points) on 4 vCPUs (Intel Xeon), summing to 37 s.", "Together these used 69 vCPU-minutes."]}}